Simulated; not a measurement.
{"formula": "CuV2Se2S2", "space_group": "F-43m", "property": "magnetic moments under pressure", "method": {"name": "r²SCAN, from cells of slightly less and more volume with the shape and atoms relaxed, at 0 K", "program": "dft", "known_error": "In our tests of r²SCAN on three strongly magnetic metals, the net moment's fall with pressure was within 12% of the measured one in two of them, but three times too small in YFe₂, and in 29 crystals whose d ln m/d ln V was 1 or more, another meta-GGA found no magnetic order in half, and typically differed by a factor of two in the rest."}, "notes": ["The remaining notes are on the crystal's structure and ground state.", "Without a U, r²SCAN can turn an insulating sulfide or selenide with moments into a metal, as r²SCAN did GaV₄S₈ in our tests, though most such metals had no gap in HSE06 either.", "r²SCAN can give a metal moments that are too large, or that the real one lacks, and can choose the wrong order."], "values": {"log_moment_slope_with_log_volume": 1.1, "hydrostatic_bulk_modulus_GPa": 91.3}, "structure": {"cell": {"a": 10.09}, "sites": [["Cu", "4a", 0, 0, 0], ["Cu", "4c", 0.25, 0.25, 0.25], ["V", "16e", 0.6114, 0.6114, 0.6114], ["Se", "16e", 0.8659, 0.8659, 0.8659], ["S", "16e", 0.3782, 0.3782, 0.3782]], "relaxed_in": "r²SCAN", "starting_structure": "a calculated one, made by putting other elements into a structure from the Materials Project or the Crystallography Open Database and relaxing it with the learned potential PET-OMat"}, "ground_state": {"method": "r²SCAN", "program": "dft", "energy_above_hull_meV_per_atom": 19, "magnetic_order": "ferromagnetic"}, "notes_on_the_results": {"notes": ["With 2% less and more volume (steps of 0.02 in ln V), and the shape and atoms relaxed, in the same magnetic order, the pressure changes by +1.91 and −1.74 GPa, which is a bulk modulus of 91.3 GPa.", "The integral of the spin density's size, which is 0.64 μB per atom, changes by −2.20% when squeezed and by +2.18% when stretched, so d ln m/d ln V is 1.10. The net moment changes by −0.013 and +0.012 μB per formula unit."]}, "run_times": {"this_property": ["r²SCAN relaxation in a fixed cell, 3 runs (14 atoms, 7×7×7 k-mesh, spin-polarised): from 14 s (1 step) to 27 s (3 steps) on 16 vCPUs (AMD EPYC), summing to 61 s."]}}